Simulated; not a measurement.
{"series": "The ions of Zr(NMe2)2(OH)ₙ, in the gas", "what_changes": "the number of OH ligands, n", "about": "These values are gathered from the members' own records, and the series may have further members that aren't given here. A pair of members is compared in the methods that have both. The methods disagree on it if two put it in opposite orders, each by more than any stated margin, and it's otherwise too close to tell if one is within that margin. Signs are counted likewise. A percentage is null where the mean size is within the margin. Agreement between methods doesn't show that they're right.", "quantities": [{"quantity": "the vertical ionisation energy, in eV", "methods_and_checks": ["Single points in PySCF, in a triple-zeta basis with diffuse functions (quadruple zeta for CCSD(T)), on ωB97X-D3(BJ) structures, with a shared spin–orbit shift and, unless the value is vertical, zero-point energy. A member may never have been made. The check that follows covers only the members that are marked as within it. On 24 measured vertical ionisation energies of transition metals' compounds (d⁰ and d¹⁰ halides and oxides, metallocenes and two carbonyls), ωB97M-V is off by a mean of 0.22 eV (2.3%), which passes the limit of 5% that was set beforehand, as do its trends."], "members": [{"member": "Zr(NMe2)2", "note": "The methods disagree on the spin of Zr(NMe2)2: the triplet is lower in r²SCAN-D4, by up to 0.03 eV. The relaxed Zr(NMe2)2 is taken as the singlet in every method. In ωB97M-V, Zr(NMe2)2 is a mixture of spins (⟨S²⟩ is 0.52, against 0.00 for a pure singlet), and no energy is corrected for that.", "ωB97M-V": 5.64, "PBE0-D3(BJ)": 5.56, "r²SCAN-D4": 5.54, "B2GP-PLYP-D3(BJ)": 5.6, "CCSD(T)": 5.65}, {"member": "Zr(NMe2)2(OH)", "ωB97M-V": 5.59, "PBE0-D3(BJ)": 5.59, "r²SCAN-D4": 5.59, "B2GP-PLYP-D3(BJ)": 5.52}, {"member": "Zr(NMe2)2(OH)2", "ωB97M-V": 7.75, "PBE0-D3(BJ)": 7.51, "r²SCAN-D4": 7.27, "B2GP-PLYP-D3(BJ)": 7.74}], "agreement": {"margin": 0.05, "all methods": {"on_each_member's_sign": {"agree": 3, "disagree": 0}, "on_each_pair's_order": {"agree": 2, "disagree": 0, "too_close_to_tell": 1}}, "PBE0-D3(BJ) against ωB97M-V": {"on_each_member's_sign": {"agree": 3, "disagree": 0}, "on_each_pair's_order": {"agree": 2, "disagree": 0, "too_close_to_tell": 1}, "mean_difference": -0.107, "mean_absolute_difference_as_percent_of_the_mean_size": 1.7, "mean_absolute_difference_in_changes_between_members_as_percent_of_their_mean_size": 11.1}, "r²SCAN-D4 against ωB97M-V": {"on_each_member's_sign": {"agree": 3, "disagree": 0}, "on_each_pair's_order": {"agree": 2, "disagree": 0, "too_close_to_tell": 1}, "mean_difference": -0.193, "mean_absolute_difference_as_percent_of_the_mean_size": 3.1, "mean_absolute_difference_in_changes_between_members_as_percent_of_their_mean_size": 22.2}, "B2GP-PLYP-D3(BJ) against ωB97M-V": {"on_each_member's_sign": {"agree": 3, "disagree": 0}, "on_each_pair's_order": {"agree": 2, "disagree": 0, "too_close_to_tell": 1}, "mean_difference": -0.04, "mean_absolute_difference_as_percent_of_the_mean_size": 0.6, "mean_absolute_difference_in_changes_between_members_as_percent_of_their_mean_size": 2.8}}}, {"quantity": "the adiabatic ionisation energy, in eV", "methods_and_checks": ["Single points in PySCF, in a triple-zeta basis with diffuse functions (quadruple zeta for CCSD(T)), on ωB97X-D3(BJ) structures, with a shared spin–orbit shift and, unless the value is vertical, zero-point energy. A member may never have been made. Each ion has the lowest form that any start reached. Other isomers weren't searched for, and may lie lower. The check that follows covers only the members that are marked as within it. On 23 measured adiabatic ionisation energies of transition metals' compounds (small oxides, carbonyls, Cp compounds and three monofluorides), ωB97M-V is off by a mean of 0.22 eV (2.9%), which passes the limit of 5% that was set beforehand, as do its trends."], "members": [{"member": "Zr(NMe2)2", "note": "The methods disagree on the spin of Zr(NMe2)2: the triplet is lower in r²SCAN-D4, by up to 0.03 eV. The relaxed Zr(NMe2)2 is taken as the singlet in every method. In ωB97M-V, Zr(NMe2)2 is a mixture of spins (⟨S²⟩ is 0.52, against 0.00 for a pure singlet), and no energy is corrected for that.", "ωB97M-V": 5.49, "PBE0-D3(BJ)": 5.41, "r²SCAN-D4": 5.42, "B2GP-PLYP-D3(BJ)": 5.33, "CCSD(T)": 5.48}, {"member": "Zr(NMe2)2(OH)", "ωB97M-V": 5.49, "PBE0-D3(BJ)": 5.49, "r²SCAN-D4": 5.49, "B2GP-PLYP-D3(BJ)": 5.43}, {"member": "Zr(NMe2)2(OH)2", "ωB97M-V": 7.05, "PBE0-D3(BJ)": 6.82, "r²SCAN-D4": 6.68, "B2GP-PLYP-D3(BJ)": 7.01}], "agreement": {"margin": 0.05, "all methods": {"on_each_member's_sign": {"agree": 3, "disagree": 0}, "on_each_pair's_order": {"agree": 2, "disagree": 0, "too_close_to_tell": 1}}, "PBE0-D3(BJ) against ωB97M-V": {"on_each_member's_sign": {"agree": 3, "disagree": 0}, "on_each_pair's_order": {"agree": 2, "disagree": 0, "too_close_to_tell": 1}, "mean_difference": -0.103, "mean_absolute_difference_as_percent_of_the_mean_size": 1.7, "mean_absolute_difference_in_changes_between_members_as_percent_of_their_mean_size": 14.7}, "r²SCAN-D4 against ωB97M-V": {"on_each_member's_sign": {"agree": 3, "disagree": 0}, "on_each_pair's_order": {"agree": 2, "disagree": 0, "too_close_to_tell": 1}, "mean_difference": -0.147, "mean_absolute_difference_as_percent_of_the_mean_size": 2.4, "mean_absolute_difference_in_changes_between_members_as_percent_of_their_mean_size": 23.7}, "B2GP-PLYP-D3(BJ) against ωB97M-V": {"on_each_member's_sign": {"agree": 3, "disagree": 0}, "on_each_pair's_order": {"agree": 2, "disagree": 0, "too_close_to_tell": 1}, "mean_difference": -0.0867, "mean_absolute_difference_as_percent_of_the_mean_size": 1.4, "mean_absolute_difference_in_changes_between_members_as_percent_of_their_mean_size": 7.7}}}, {"quantity": "the adiabatic electron affinity, in eV", "methods_and_checks": ["Single points in PySCF, in a triple-zeta basis with diffuse functions (quadruple zeta for CCSD(T)), on ωB97X-D3(BJ) structures, with a shared spin–orbit shift and, unless the value is vertical, zero-point energy. A member may never have been made. Each ion has the lowest form that any start reached. Other isomers weren't searched for, and may lie lower. The check that follows covers only the members that are marked as within it. On 36 measured adiabatic electron affinities of transition metals' compounds (mostly oxides and carbonyls, with only two halides), ωB97M-V is off by a mean of 0.20 eV (9.8%), which passes the limit of 12% that was set beforehand, as do its trends."], "members": [{"member": "Zr(NMe2)2", "note": "The methods disagree on the spin of Zr(NMe2)2: the triplet is lower in r²SCAN-D4, by up to 0.03 eV. The relaxed Zr(NMe2)2 is taken as the singlet in every method. In ωB97M-V, Zr(NMe2)2 is a mixture of spins (⟨S²⟩ is 0.52, against 0.00 for a pure singlet), and no energy is corrected for that. Its own record has more doubts.", "ωB97M-V": 0.36, "PBE0-D3(BJ)": 0.32, "r²SCAN-D4": 0.31, "B2GP-PLYP-D3(BJ)": 0.32, "CCSD(T)": 0.45}, {"member": "Zr(NMe2)2(OH)", "ωB97M-V": 0.15, "PBE0-D3(BJ)": 0.12, "r²SCAN-D4": 0.12, "B2GP-PLYP-D3(BJ)": 0.23}, {"member": "Zr(NMe2)2(OH)2", "note": "In ωB97M-V the anion lies above the neutral and a free electron, so it's at best metastable.", "ωB97M-V": -0.49, "PBE0-D3(BJ)": -0.48, "r²SCAN-D4": -0.38, "B2GP-PLYP-D3(BJ)": -0.56}], "agreement": {"margin": 0.05, "all methods": {"on_each_member's_sign": {"agree": 3, "disagree": 0}, "on_each_pair's_order": {"agree": 3, "disagree": 0}}, "PBE0-D3(BJ) against ωB97M-V": {"on_each_member's_sign": {"agree": 3, "disagree": 0}, "on_each_pair's_order": {"agree": 3, "disagree": 0}, "mean_difference": -0.02, "mean_absolute_difference_as_percent_of_the_mean_size": 8.0, "mean_absolute_difference_in_changes_between_members_as_percent_of_their_mean_size": 5.9}, "r²SCAN-D4 against ωB97M-V": {"on_each_member's_sign": {"agree": 3, "disagree": 0}, "on_each_pair's_order": {"agree": 3, "disagree": 0}, "mean_difference": 0.01, "mean_absolute_difference_as_percent_of_the_mean_size": 19.0, "mean_absolute_difference_in_changes_between_members_as_percent_of_their_mean_size": 18.8}, "B2GP-PLYP-D3(BJ) against ωB97M-V": {"on_each_member's_sign": {"agree": 3, "disagree": 0}, "on_each_pair's_order": {"agree": 3, "disagree": 0}, "mean_difference": -0.01, "mean_absolute_difference_as_percent_of_the_mean_size": 19.0, "mean_absolute_difference_in_changes_between_members_as_percent_of_their_mean_size": 17.6}}}, {"quantity": "the peak of the total cross section for ionisation by electrons, in Å²", "methods_and_checks": ["The binary-encounter-Bethe (BEB) model, on PySCF's Hartree–Fock orbitals with its threshold moved to DFT's ionisation energy, or on G₀W₀'s levels from ωB97X-D3(BJ). Both have core potentials beyond Ne. On 1 measured peak cross section of a transition metal's compound, BEB on Hartree–Fock's levels is off by 0.30 Å² (2.0%), but that is too few to judge."], "members": [{"member": "Zr(NMe2)2", "note": "The methods disagree on the spin of Zr(NMe2)2: the triplet is lower in r²SCAN-D4, by up to 0.03 eV. The relaxed Zr(NMe2)2 is taken as the singlet in every method. In ωB97M-V, Zr(NMe2)2 is a mixture of spins (⟨S²⟩ is 0.52, against 0.00 for a pure singlet), and no energy is corrected for that.", "BEB on Hartree–Fock's levels": 21.1, "BEB on G₀W₀'s levels": 24.6}, {"member": "Zr(NMe2)2(OH)", "BEB on Hartree–Fock's levels": 22.2, "BEB on G₀W₀'s levels": 25.6}, {"member": "Zr(NMe2)2(OH)2", "BEB on Hartree–Fock's levels": 23.2, "BEB on G₀W₀'s levels": 26.9}], "agreement": {"BEB on G₀W₀'s levels against BEB on Hartree–Fock's levels": {"on_each_member's_sign": {"agree": 3, "disagree": 0}, "on_each_pair's_order": {"agree": 3, "disagree": 0}, "mean_difference": 3.53, "mean_absolute_difference_as_percent_of_the_mean_size": 15.9, "mean_absolute_difference_in_changes_between_members_as_percent_of_their_mean_size": 14.3}}}, {"quantity": "the mean static electronic polarisability, in Å³", "methods_and_checks": ["ωB97M-V without its VV10 term, in PySCF, with all electrons in x2c-TZVPPall and diffuse functions. The polarisability is the electronic part alone, from the dipole in small static fields. The check that follows covers only the members that are marked as within it. On 16 measured polarisabilities (of hydrides, halides, three metallocenes and OsO4), ωB97M-V is off by a mean of 0.31 Å³ (3.6%), which passes the limit of 6% that was set beforehand, as do its trends."], "members": [{"member": "Zr(NMe2)2", "note": "The methods disagree on the spin of Zr(NMe2)2: the triplet is lower in r²SCAN-D4, by up to 0.03 eV. The relaxed Zr(NMe2)2 is taken as the singlet in every method. In ωB97M-V, Zr(NMe2)2 is a mixture of spins (⟨S²⟩ is 0.52, against 0.00 for a pure singlet), and no energy is corrected for that.", "ωB97M-V": 23.5}, {"member": "Zr(NMe2)2(OH)", "ωB97M-V": 19.8}, {"member": "Zr(NMe2)2(OH)2", "ωB97M-V": 18.1}]}]}